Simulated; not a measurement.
{"formula": "CaMgSc4S8", "space_group": "R3m", "property": "Bader charges", "method": {"name": "r²SCAN, with Bader's analysis of the density", "program": "our DFT code", "known_error": "In our tests on over 100 crystals, our DFT code's and VASP's mean charges of an element differed by 0.01 e in the median, and by about 0.3 e at most, in perchlorates, where our DFT code's match a calculation with all the electrons."}, "notes": ["Sites are numbered by element in the order of the structure's list, and are given only where an element's atoms differ by 0.05 e or more.", "A Bader charge is not an oxidation state: in a salt it's usually smaller, and in an alloy it also counts how the atoms share the space.", "Our own script averages the atoms' charges, and gives any maximum of the density on a bond between two like atoms of a non-metal or metalloid to those atoms.", "The remaining notes are on the crystal's structure and ground state.", "The gap in r²SCAN is typically 20 to 30% too narrow, by our tests."], "structure": {"cell": {"a": 7.682, "c": 18.828}, "sites": [["Ca", "3a", 0, 0, 0], ["Mg", "3a", 0, 0, 0.3754], ["Sc", "3a", 0, 0, 0.7551], ["Sc", "9b", 0.1626, 0.8374, 0.2122], ["S", "3a", 0, 0, 0.1402], ["S", "3a", 0, 0, 0.6215], ["S", "9b", 0.1572, 0.8428, 0.464], ["S", "9b", 0.1854, 0.8146, 0.955]], "relaxed_in": "r²SCAN", "starting_structure": "a calculated one from the Alexandria database"}, "values": {"mean_charges_e": {"Ca": 1.52, "Mg": 1.71, "Sc": 1.9, "S": -1.35}, "charges_of_unlike_sites_e": {"S1": -1.3, "S2": -1.33, "S3": -1.37, "S4": -1.37}, "mean_basin_volumes_Å3": {"Ca": 14.8, "Mg": 5.8, "Sc": 10.8, "S": 32.1}}, "ground_state": {"method": "r²SCAN", "program": "our DFT code", "energy_above_hull_meV_per_atom": 112, "magnetic_order": "none"}, "run_times": {"this_property": ["Our DFT code, r²SCAN single point with Bader charges (14 atoms, 5×5×5 k-mesh): 23 s on 4 vCPUs (AMD EPYC)."]}}